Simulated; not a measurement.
{"formula": "KLi4NbO5", "space_group": "P-1", "property": "lattice thermal conductivity", "of": {"temperature_K": 600}, "method": {"name": "the phonons' Boltzmann equation with three-phonon, four-phonon and isotope scattering, and wave-like tunnelling between branches, on forces from r²SCAN", "program": "The DFT code, phono3py 4.13 and FourPhonon 1.3, with our own scripts for the force constants", "known_error": "In our test of r²SCAN near 300 K on 7 crystals with such strongly damped phonons, it was typically a factor of 1.4 from the measured value, and mostly too low."}, "notes": ["The crystal is taken as perfectly ordered, and any mixing of its elements on one kind of site, as in a solid solution, would usually lower the conductivity, and greatly if their masses differ widely.", "The conductivity is a mean over directions, for the perfect lattice as it is at 0 K, whether or not that survives to this temperature.", "The force constants were fitted to the forces in 142 randomly displaced supercells, with Born charges found by perturbation theory with r²SCAN.", "The strongest bonds set the cubic forces' share, which says little of a loosely held atom.", "The carriers' medians are weighted by the heat that each mode carries, and that of the free path needn't be the product of the other two. These medians follow whichever modes still carry the heat, so more scattering can raise them.", "Branches are counted from the lowest at each wavevector.", "The phonons' mesh has 315 wavevectors, and a listed mode's share of the heat is that of all its equivalent wavevectors together. The modes nearest Γ also stand for the longer waves that the mesh misses, so their shares, and those of the lowest frequencies, depend on the mesh. The four-phonon rates are sampled at random, so the lifetime and share of a mode that is scattered mostly that way can be far off.", "Tunnelling between branches is in the conductivity, and is left out of the shares of the heat and of the medians.", "Wavevectors q are in the reciprocal axes of the conventional cell.", "The remaining notes are on the crystal's structure and ground state.", "In a wide-gap oxide of Ti, V, Nb, Ta, Mo or W, the gap in r²SCAN is typically 0 to 15% below the measured edge of absorption, by our tests."], "caution": "Some of these results are doubtful; see the notes after them.", "values": {"conductivity_W_per_m_K": 1.6, "conductivity_by_axis_W_per_m_K": {"a": 2.0, "b": 1.6, "c": 1.4}, "principal_conductivities_W_per_m_K": [1.4, 1.5, 2.0], "isotopically_pure_conductivity_W_per_m_K": 1.6, "conductivity_in_100_nm_grains_W_per_m_K": 1.6, "conductivity_by_axis_within_one_100_nm_grain_W_per_m_K": {"a": 1.9, "b": 1.5, "c": 1.4}, "frequency_below_which_heat_is_carried_in_100_nm_grains_cm-1": {"50%": 70, "90%": 371}, "percent_of_heat_by_the_lowest_three_branches_in_100_nm_grains": 60, "lattice_thermal_diffusivity_mm2_per_s": 0.47, "isochoric_heat_capacity_MJ_per_m3_K": 3.51, "heat_carriers": {"median_free_path_nm": 6.0, "median_speed_km_per_s": 3.1, "median_lifetime_ps": 1.8, "percent_of_heat_capacity_that_carries_half_the_heat": 0.45}, "frequency_below_which_heat_is_carried_cm-1": {"50%": 67, "90%": 341}, "percent_of_heat_by_frequency_cm-1": {"0 to 100": 66, "100 to 200": 17, "200 to 300": 5, "300 to 400": 4, "400 to 500": 2, "500 to 600": 2, "over 600": 3}, "percent_of_heat_by_branch": {"1": 20, "2": 23, "3": 21, "4": 2, "5": 3, "6": 2, "7 to 66": 29}, "modes_that_carry_the_most_heat": [{"branch": 3, "at": "q = (1/9, 0, 0)", "equivalent_wavevectors": 2, "frequency_cm-1": 55, "speed_km_per_s": 7.1, "lifetime_ps": 3.8, "percent_of_heat": 4.1}, {"branch": 3, "at": "q = (1/9, 1/7, 0)", "equivalent_wavevectors": 2, "frequency_cm-1": 59, "speed_km_per_s": 6.5, "lifetime_ps": 3.9, "percent_of_heat": 4.1}, {"branch": 2, "at": "q = (0, 1/7, 0)", "equivalent_wavevectors": 2, "frequency_cm-1": 34, "speed_km_per_s": 3.2, "lifetime_ps": 9.8, "percent_of_heat": 2.4}, {"branch": 2, "at": "q = (1/9, 0, 0)", "equivalent_wavevectors": 2, "frequency_cm-1": 30, "speed_km_per_s": 3.9, "lifetime_ps": 7.4, "percent_of_heat": 2.3}, {"branch": 1, "at": "q = (1/9, 0, 0)", "equivalent_wavevectors": 2, "frequency_cm-1": 28, "speed_km_per_s": 3.6, "lifetime_ps": 8.2, "percent_of_heat": 2.3}, {"branch": 2, "at": "q = (0, 0, 1/5)", "equivalent_wavevectors": 2, "frequency_cm-1": 30, "speed_km_per_s": 3.6, "lifetime_ps": 6.8, "percent_of_heat": 2.1}, {"branch": 3, "at": "q = (0, 0, 1/5)", "equivalent_wavevectors": 2, "frequency_cm-1": 48, "speed_km_per_s": 5.6, "lifetime_ps": 2.8, "percent_of_heat": 2.1}, {"branch": 3, "at": "q = (1/9, 0, 1/5)", "equivalent_wavevectors": 2, "frequency_cm-1": 67, "speed_km_per_s": 6.2, "lifetime_ps": 2.4, "percent_of_heat": 2.1}], "heat_capacity_weighted_anharmonic_linewidth_percent_of_frequency": 7.8, "cubic_forces_at_classical_thermal_displacements_percent_of_harmonic": 25, "four_phonon_percent_of_heat_carrying_phonons_scattering": 20, "tunnelling_percent_of_conductivity": 49}, "structure": {"cell": {"a": 5.774, "b": 5.886, "c": 8.212, "alpha": 88.22, "beta": 79.08, "gamma": 60.74}, "sites": [["K", "2i", 0.1139, 0.237, 0.0829], ["Li", "2i", 0.0952, 0.6107, 0.4159], ["Li", "2i", 0.1603, -0.0018, 0.3788], ["Li", "2i", 0.3859, 0.6637, 0.1142], ["Li", "2i", 0.4079, 0.3956, 0.602], ["Nb", "2i", 0.3558, 0.9396, 0.6988], ["O", "2i", 0.0221, 0.8158, 0.2257], ["O", "2i", 0.2408, 0.7562, 0.553], ["O", "2i", 0.2799, 0.2351, 0.4659], ["O", "2i", 0.424, 0.7125, 0.869], ["O", "2i", 0.474, 0.1649, 0.7785]], "relaxed_in": "r²SCAN", "starting_structure": "a calculated one from the Materials Project"}, "ground_state": {"method": "r²SCAN", "program": "dft", "energy_above_hull_meV_per_atom": 0, "magnetic_order": "none"}, "notes_on_the_results": {"notes": ["The direction of the lowest principal value lies 20° from the normal to a and b.", "The conductivity would be 15% higher without four-phonon scattering, and unchanged in the relaxation-time approximation.", "Our own correction for the longest sound waves, which phono3py's mesh samples poorly, gives 9% of the conductivity.", "The grains' walls are taken to scatter every phonon. The conductivity in grains includes 0.80 W/(m K) of tunnelling, which was calculated again with the walls' scattering added to the modes' widths. The values by axis within one grain include tunnelling.", "Tunnelling isn't calculated again for the mean values without four-phonon scattering and with one isotope of each element, but is held at 0.80 W/(m K).", "By the fitted force constants, the lowest optical mode at Γ is 89 cm⁻¹, moving the atoms mostly along b, with 82% of its kinetic energy on K; and the lowest mode of the waves that double the cell, at q = (0, 0, 1/2), is 54 cm⁻¹, with 43% of its kinetic energy on Nb, 37% on O and 11% on Li. A mode can be low because its atoms are heavy, so these shares needn't show which atom is held most loosely.", "At 600 K its phonons are strongly damped. Heat then also shifts their frequencies, which is left out, and can change the value by a third or more.", "A separate calculation of its harmonic spectrum, by frozen waves, found no imaginary mode at its own wavevectors."]}, "run_times": {"this_property": ["Drawing of randomly displaced supercells: 4 s on 4 vCPUs (AMD EPYC).", "r²SCAN single point, 146 runs: from 4 s (66 atoms, 6 k-points) to 22 s (110 atoms, 6 k-points) on 16 vCPUs, summing to 26 min.", "r²SCAN DFPT permittivity and Born charges with their ground state (22 atoms, 48 k-points, further k-points of its own for the field's response): 16 s on 16 vCPUs (AMD EPYC).", "phono3py and FourPhonon, phonon Boltzmann transport with three-phonon scattering and randomly sampled four-phonon processes, after a fit of force constants to given forces (22 atoms, 315 three-phonon q-points): 21 min on 16 vCPUs (AMD EPYC).", "Together these used 13 vCPU-hours."]}}